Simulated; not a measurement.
{"series": "The resistivity of N in place of an atom in conductors for wiring (those whose own defects typically add over 60 µΩ·cm per at.%)", "what_changes": "the conductor, and the site in a compound", "about": "These values are gathered from the members' own records, and the series may have further members that aren't given here. A pair of members is compared in the methods that have both. The methods disagree on it if two put it in opposite orders, each by more than any stated margin, and it's otherwise too close to tell if one is within that margin. Signs are counted likewise. A percentage is null where the mean size is within the margin. Agreement between methods doesn't show that they're right.", "quantities": [{"quantity": "the added resistivity in the dilute limit, in µΩ·cm per at.%, as a mean over directions", "methods_and_checks": ["The cold residual resistivity of a lone relaxed defect, by plane-wave PAW DFT, with no spin–orbit coupling. This method passed its lab check on elemental metals. The main method differed from the measured residual resistivities of 67 solutes and vacancies, in 12 elemental metals, by 30% on average, where our limit for passing is 35%. The 6 vacancies were off by a factor of 1.6 on average (5 too high), and the 12 solutes in cobalt by a factor of 1.6 on average (11 too low). The worst was a magnetic solute, too low by a factor of 4.9 in r²SCAN, but within a quarter in three other functionals. The main method differed from 6 less certain values, among them Ru's only two, by a factor of 2.3 on average. We found no measurement for Rh, Ir or a compound."], "members": [{"member": "CoSi: N bound to a vacancy on the Co site", "note": "Its final runs have a smearing of 0.03 eV, in place of our usual 0.1, unless this note says otherwise. Defects add very much in this crystal, as they do in semimetals. The value is only the slope at vanishing concentration, with the pure, cold crystal's Fermi level. A whole at.% would shift and blur the bands, and may add far less, as it may at room temperature.", "r²SCAN": 1020.0, "PBEsol": 886.0, "RPBE": 870.0, "LAK": 1190.0}, {"member": "CoSi: N on the Si site", "note": "Its final runs have a smearing of 0.03 eV, in place of our usual 0.1, unless this note says otherwise. Defects add very much in this crystal, as they do in semimetals. The value is only the slope at vanishing concentration, with the pure, cold crystal's Fermi level. A whole at.% would shift and blur the bands, and may add far less, as it may at room temperature.", "r²SCAN": 638.0, "PBEsol": 508.0, "RPBE": 471.0, "LAK": 902.0}, {"member": "MoSi2: N bound to a vacancy on the Mo site", "note": "Defects add very much in this crystal, as they do in semimetals. The value is only the slope at vanishing concentration, with the pure, cold crystal's Fermi level. A whole at.% would shift and blur the bands, and may add far less, as it may at room temperature.", "r²SCAN": 124.0, "PBEsol": 121.0, "RPBE": 123.0, "LAK": 133.0}, {"member": "MoSi2: N bound to a vacancy on the Si site", "note": "Defects add very much in this crystal, as they do in semimetals. The value is only the slope at vanishing concentration, with the pure, cold crystal's Fermi level. A whole at.% would shift and blur the bands, and may add far less, as it may at room temperature. The small cell's value is 52% higher, so the large one's may not have converged. In r²SCAN, PBEsol, RPBE and LAK the program warns that the defect's disturbance fills the supercell.", "r²SCAN": 24.6, "PBEsol": 19.6, "RPBE": 20.9, "LAK": 31.3}, {"member": "Al3Nb: N bound to a vacancy on the Al site 2b", "note": "Its final runs have a smearing of 0.03 eV, in place of our usual 0.1, unless this note says otherwise. Defects add very much in this crystal, as they do in semimetals. The value is only the slope at vanishing concentration, with the pure, cold crystal's Fermi level. A whole at.% would shift and blur the bands, and may add far less, as it may at room temperature. The small cell's value is 16% lower, so the large one's may not have converged.", "r²SCAN": 45.6, "PBEsol": 47.5, "RPBE": 48.5, "LAK": 46.4}, {"member": "Al3Nb: N bound to a vacancy on the Al site 4d", "note": "Its final runs have a smearing of 0.03 eV, in place of our usual 0.1, unless this note says otherwise. Defects add very much in this crystal, as they do in semimetals. The value is only the slope at vanishing concentration, with the pure, cold crystal's Fermi level. A whole at.% would shift and blur the bands, and may add far less, as it may at room temperature.", "r²SCAN": 230.0, "PBEsol": 232.0, "RPBE": 247.0, "LAK": 237.0}, {"member": "Al3Nb: N bound to a vacancy on the Nb site", "note": "Its final runs have a smearing of 0.03 eV, in place of our usual 0.1, unless this note says otherwise. Defects add very much in this crystal, as they do in semimetals. The value is only the slope at vanishing concentration, with the pure, cold crystal's Fermi level. A whole at.% would shift and blur the bands, and may add far less, as it may at room temperature.", "r²SCAN": 134.0, "PBEsol": 127.0, "RPBE": 138.0, "LAK": 154.0}, {"member": "RhSi: N bound to a vacancy on the Rh site", "note": "Defects add very much in this crystal, as they do in semimetals. The value is only the slope at vanishing concentration, with the pure, cold crystal's Fermi level. A whole at.% would shift and blur the bands, and may add far less, as it may at room temperature. Even the large cell's outer half moves by 0.03 Å (rms), where under 0.01 is usual, so the defect's resistivity and energy may depend on the cell.", "r²SCAN": 219.0, "PBEsol": 219.0, "RPBE": 223.0, "LAK": 225.0}, {"member": "RhSi: N bound to a vacancy on the Si site", "note": "Defects add very much in this crystal, as they do in semimetals. The value is only the slope at vanishing concentration, with the pure, cold crystal's Fermi level. A whole at.% would shift and blur the bands, and may add far less, as it may at room temperature.", "r²SCAN": 177.0, "PBEsol": 184.0, "RPBE": 190.0, "LAK": 176.0}, {"member": "TiSi: N bound to a vacancy on the Si site", "note": "Defects add very much in this crystal, as they do in semimetals. The value is only the slope at vanishing concentration, with the pure, cold crystal's Fermi level. A whole at.% would shift and blur the bands, and may add far less, as it may at room temperature.", "r²SCAN": 45.7, "PBEsol": 44.3, "RPBE": 45.2, "LAK": 46.5}, {"member": "TiSi: N bound to a vacancy on the Ti site", "note": "Defects add very much in this crystal, as they do in semimetals. The value is only the slope at vanishing concentration, with the pure, cold crystal's Fermi level. A whole at.% would shift and blur the bands, and may add far less, as it may at room temperature.", "r²SCAN": 120.0, "PBEsol": 110.0, "RPBE": 115.0, "LAK": 123.0}, {"member": "VSi2: N bound to a vacancy on the Si site", "note": "Defects add very much in this crystal, as they do in semimetals. The value is only the slope at vanishing concentration, with the pure, cold crystal's Fermi level. A whole at.% would shift and blur the bands, and may add far less, as it may at room temperature.", "r²SCAN": 69.3, "PBEsol": 60.7, "RPBE": 63.0, "LAK": 75.0}, {"member": "VSi2: N bound to a vacancy on the V site", "note": "Defects add very much in this crystal, as they do in semimetals. The value is only the slope at vanishing concentration, with the pure, cold crystal's Fermi level. A whole at.% would shift and blur the bands, and may add far less, as it may at room temperature. Another form lies within 0.04 eV, and may be the real one.", "r²SCAN": 72.8, "PBEsol": 64.5, "RPBE": 67.0, "LAK": 77.5}, {"member": "WSi2: N bound to a vacancy on the Si site", "note": "Defects add very much in this crystal, as they do in semimetals. The value is only the slope at vanishing concentration, with the pure, cold crystal's Fermi level. A whole at.% would shift and blur the bands, and may add far less, as it may at room temperature. The small cell's value is 32% higher, so the large one's may not have converged. In r²SCAN, PBEsol, RPBE and LAK the program warns that the defect's disturbance fills the supercell.", "r²SCAN": 20.1, "PBEsol": 18.1, "RPBE": 18.8, "LAK": 22.3}, {"member": "WSi2: N bound to a vacancy on the W site", "note": "Defects add very much in this crystal, as they do in semimetals. The value is only the slope at vanishing concentration, with the pure, cold crystal's Fermi level. A whole at.% would shift and blur the bands, and may add far less, as it may at room temperature.", "r²SCAN": 97.9, "PBEsol": 97.7, "RPBE": 97.7, "LAK": 98.1}, {"member": "Al3Ta: N bound to a vacancy on the Al site 2b", "note": "Defects add very much in this crystal, as they do in semimetals. The value is only the slope at vanishing concentration, with the pure, cold crystal's Fermi level. A whole at.% would shift and blur the bands, and may add far less, as it may at room temperature. The small cell's value is 15% lower, so the large one's may not have converged. Spin–orbit coupling, which these values lack, raises the small cell's by 129%.", "r²SCAN": 54.3, "PBEsol": 57.4, "RPBE": 64.8, "LAK": 60.2}, {"member": "Al3Ta: N bound to a vacancy on the Al site 4d", "note": "Defects add very much in this crystal, as they do in semimetals. The value is only the slope at vanishing concentration, with the pure, cold crystal's Fermi level. A whole at.% would shift and blur the bands, and may add far less, as it may at room temperature. Spin–orbit coupling, which these values lack, raises the small cell's by 79%.", "r²SCAN": 232.0, "PBEsol": 212.0, "RPBE": 196.0, "LAK": 205.0}, {"member": "Al3Ta: N bound to a vacancy on the Ta site", "note": "Defects add very much in this crystal, as they do in semimetals. The value is only the slope at vanishing concentration, with the pure, cold crystal's Fermi level. A whole at.% would shift and blur the bands, and may add far less, as it may at room temperature. Spin–orbit coupling, which these values lack, raises the small cell's by 130%.", "r²SCAN": 115.0, "PBEsol": 107.0, "RPBE": 121.0, "LAK": 125.0}, {"member": "Al3V: N bound to a vacancy on the Al site 2b", "note": "Its final runs have a smearing of 0.03 eV, in place of our usual 0.1, unless this note says otherwise. Defects add very much in this crystal, as they do in semimetals. The value is only the slope at vanishing concentration, with the pure, cold crystal's Fermi level. A whole at.% would shift and blur the bands, and may add far less, as it may at room temperature. The small cell's value is 31% lower, so the large one's may not have converged. In LAK the sum over the host's states may be over 5% off, by the program's own estimate.", "r²SCAN": 72.6, "PBEsol": 58.5, "RPBE": 70.4, "LAK": 75.1}, {"member": "Al3V: N bound to a vacancy on the Al site 4d", "note": "Its final runs have a smearing of 0.03 eV, in place of our usual 0.1, unless this note says otherwise. Defects add very much in this crystal, as they do in semimetals. The value is only the slope at vanishing concentration, with the pure, cold crystal's Fermi level. A whole at.% would shift and blur the bands, and may add far less, as it may at room temperature.", "r²SCAN": 160.0, "PBEsol": 155.0, "RPBE": 176.0, "LAK": 157.0}, {"member": "Al3V: N bound to a vacancy on the V site", "note": "Its final runs have a smearing of 0.03 eV, in place of our usual 0.1, unless this note says otherwise. Defects add very much in this crystal, as they do in semimetals. The value is only the slope at vanishing concentration, with the pure, cold crystal's Fermi level. A whole at.% would shift and blur the bands, and may add far less, as it may at room temperature.", "r²SCAN": 158.0, "PBEsol": 139.0, "RPBE": 164.0, "LAK": 179.0}, {"member": "Al5W: N beside a vacancy on the Al site 2d", "note": "Defects add very much in this crystal, as they do in semimetals. The value is only the slope at vanishing concentration, with the pure, cold crystal's Fermi level. A whole at.% would shift and blur the bands, and may add far less, as it may at room temperature. In r²SCAN it lies 0.6 eV above two separate defects, N between the sites and a vacancy on the Al site 2d, so it's probably only metastable against parting into those.", "r²SCAN": 56.2, "PBEsol": 55.8, "RPBE": 57.0, "LAK": 55.6}, {"member": "Al5W: N beside a vacancy on the Al site 6g", "note": "Defects add very much in this crystal, as they do in semimetals. The value is only the slope at vanishing concentration, with the pure, cold crystal's Fermi level. A whole at.% would shift and blur the bands, and may add far less, as it may at room temperature. The small cell's value is 17% higher, so the large one's may not have converged. In r²SCAN it lies 0.4 eV above two separate defects, N between the sites and a vacancy on the Al site 6g, so it's probably only metastable against parting into those.", "r²SCAN": 28.8, "PBEsol": 30.1, "RPBE": 30.0, "LAK": 27.8}, {"member": "Al5W: N beside a vacancy on the W site", "note": "Defects add very much in this crystal, as they do in semimetals. The value is only the slope at vanishing concentration, with the pure, cold crystal's Fermi level. A whole at.% would shift and blur the bands, and may add far less, as it may at room temperature.", "r²SCAN": 109.0, "PBEsol": 111.0, "RPBE": 114.0, "LAK": 109.0}, {"member": "Al5W: N in a hole 2.4 Å from a vacancy on the Al site 2b", "note": "Defects add very much in this crystal, as they do in semimetals. The value is only the slope at vanishing concentration, with the pure, cold crystal's Fermi level. A whole at.% would shift and blur the bands, and may add far less, as it may at room temperature. In r²SCAN it lies 0.3 eV above two separate defects, N between the sites and a vacancy on the Al site 2b, so it's probably only metastable against parting into those.", "r²SCAN": 39.3, "PBEsol": 41.6, "RPBE": 42.0, "LAK": 37.8}, {"member": "Al6Re: N bound to a vacancy on the Re site", "note": "Defects add very much in this crystal, as they do in semimetals. The value is only the slope at vanishing concentration, with the pure, cold crystal's Fermi level. A whole at.% would shift and blur the bands, and may add far less, as it may at room temperature. Another form lies within 0.04 eV, and may be the real one.", "r²SCAN": 145.0, "PBEsol": 146.0, "RPBE": 151.0, "LAK": 148.0}, {"member": "Al6Re: N in a hole 2.3 Å from a vacancy on the Al site 8f", "note": "Defects add very much in this crystal, as they do in semimetals. The value is only the slope at vanishing concentration, with the pure, cold crystal's Fermi level. A whole at.% would shift and blur the bands, and may add far less, as it may at room temperature. In r²SCAN it's only metastable, since the same atoms are 0.39 eV lower as a pair: N in another hole 3.0 Å from a vacancy on the Al site 8f.", "r²SCAN": 90.7, "PBEsol": 91.6, "RPBE": 93.6, "LAK": 92.3}, {"member": "Al6Re: N in a hole 3.0 Å from a vacancy on the Al site 8e", "note": "Defects add very much in this crystal, as they do in semimetals. The value is only the slope at vanishing concentration, with the pure, cold crystal's Fermi level. A whole at.% would shift and blur the bands, and may add far less, as it may at room temperature. ", "r²SCAN": 95.4, "PBEsol": 93.3, "RPBE": 94.2, "LAK": 95.6}, {"member": "Al6Re: N in a hole 3.1 Å from a vacancy on the Al site 8g", "note": "Defects add very much in this crystal, as they do in semimetals. The value is only the slope at vanishing concentration, with the pure, cold crystal's Fermi level. A whole at.% would shift and blur the bands, and may add far less, as it may at room temperature. The small cell's value is 18% higher, so the large one's may not have converged.", "r²SCAN": 90.7, "PBEsol": 88.0, "RPBE": 89.1, "LAK": 91.6}, {"member": "Al8Mo3: N bound to a vacancy on the Al site 4i (number 1)", "note": "Defects add very much in this crystal, as they do in semimetals. The value is only the slope at vanishing concentration, with the pure, cold crystal's Fermi level. A whole at.% would shift and blur the bands, and may add far less, as it may at room temperature.", "r²SCAN": 1800.0, "PBEsol": 1630.0, "RPBE": 1630.0, "LAK": 1830.0}, {"member": "Al8Mo3: N bound to a vacancy on the Al site 4i (number 2)", "note": "Defects add very much in this crystal, as they do in semimetals. The value is only the slope at vanishing concentration, with the pure, cold crystal's Fermi level. A whole at.% would shift and blur the bands, and may add far less, as it may at room temperature.", "r²SCAN": 153.0, "PBEsol": 168.0, "RPBE": 172.0, "LAK": 147.0}, {"member": "Al8Mo3: N bound to a vacancy on the Al site 4i (number 3)", "note": "Defects add very much in this crystal, as they do in semimetals. The value is only the slope at vanishing concentration, with the pure, cold crystal's Fermi level. A whole at.% would shift and blur the bands, and may add far less, as it may at room temperature. The small cell's value is 26% higher, so the large one's may not have converged.", "r²SCAN": 4570.0, "PBEsol": 4310.0, "RPBE": 4370.0, "LAK": 4760.0}, {"member": "Al8Mo3: N bound to a vacancy on the Al site 4i (number 4)", "note": "Defects add very much in this crystal, as they do in semimetals. The value is only the slope at vanishing concentration, with the pure, cold crystal's Fermi level. A whole at.% would shift and blur the bands, and may add far less, as it may at room temperature.", "r²SCAN": 1840.0, "PBEsol": 1390.0, "RPBE": 1570.0, "LAK": 2610.0}, {"member": "Al8Mo3: N bound to a vacancy on the Mo site 2a", "note": "Defects add very much in this crystal, as they do in semimetals. The value is only the slope at vanishing concentration, with the pure, cold crystal's Fermi level. A whole at.% would shift and blur the bands, and may add far less, as it may at room temperature. In r²SCAN, PBEsol, RPBE and LAK the program warns that the defect's disturbance fills the supercell.", "r²SCAN": 2270.0, "PBEsol": 2400.0, "RPBE": 2430.0, "LAK": 2120.0}, {"member": "Al8Mo3: N bound to a vacancy on the Mo site 4i", "note": "Defects add very much in this crystal, as they do in semimetals. The value is only the slope at vanishing concentration, with the pure, cold crystal's Fermi level. A whole at.% would shift and blur the bands, and may add far less, as it may at room temperature. The small cell's value is 85% higher, so the large one's may not have converged. In r²SCAN, PBEsol, RPBE and LAK the program warns that the defect's disturbance fills the supercell. In PBEsol the sum over the host's states may be over 5% off, by the program's own estimate.", "r²SCAN": 3800.0, "PBEsol": 4030.0, "RPBE": 4350.0, "LAK": 4430.0}, {"member": "FeSi2 (α phase, with no vacancies): N bound to a vacancy on the Fe site"}, {"member": "FeSi2 (α phase, with no vacancies): N bound to a vacancy on the Si site"}, {"member": "HfSi: N bound to a vacancy on the Hf site", "note": "Defects add very much in this crystal, as they do in semimetals. The value is only the slope at vanishing concentration, with the pure, cold crystal's Fermi level. A whole at.% would shift and blur the bands, and may add far less, as it may at room temperature. Spin–orbit coupling, which these values lack, raises the small cell's by 50%.", "r²SCAN": 125.0, "PBEsol": 117.0, "RPBE": 121.0, "LAK": 127.0}, {"member": "HfSi: N bound to a vacancy on the Si site", "note": "Defects add very much in this crystal, as they do in semimetals. The value is only the slope at vanishing concentration, with the pure, cold crystal's Fermi level. A whole at.% would shift and blur the bands, and may add far less, as it may at room temperature. Spin–orbit coupling, which these values lack, raises the small cell's by 43%.", "r²SCAN": 39.8, "PBEsol": 38.9, "RPBE": 40.0, "LAK": 41.6}, {"member": "PtAl: N bound to a vacancy on the Al site", "note": "Defects add very much in this crystal, as they do in semimetals. The value is only the slope at vanishing concentration, with the pure, cold crystal's Fermi level. A whole at.% would shift and blur the bands, and may add far less, as it may at room temperature. Spin–orbit coupling, which these values lack, raises the small cell's by 16%. In r²SCAN it's only metastable, since the same atoms are 0.37 eV lower as a pair: N near the Al site, with its atom gone and one or more others displaced. Another form lies within 0.04 eV, and may be the real one.", "r²SCAN": 126.0, "PBEsol": 120.0, "RPBE": 114.0, "LAK": 137.0}, {"member": "PtAl: N bound to a vacancy on the Pt site", "note": "Defects add very much in this crystal, as they do in semimetals. The value is only the slope at vanishing concentration, with the pure, cold crystal's Fermi level. A whole at.% would shift and blur the bands, and may add far less, as it may at room temperature. A host atom has moved 0.96 Å from its site, so the name says only how the defect began, and the method is less reliable for it.", "r²SCAN": 188.0, "PBEsol": 183.0, "RPBE": 139.0, "LAK": 200.0}, {"member": "RhSi (B20): N bound to a vacancy on the Rh site", "note": "Defects add very much in this crystal, as they do in semimetals. The value is only the slope at vanishing concentration, with the pure, cold crystal's Fermi level. A whole at.% would shift and blur the bands, and may add far less, as it may at room temperature. A host atom has moved 0.86 Å from its site, so the name says only how the defect began, and the method is less reliable for it.", "r²SCAN": 489.0, "PBEsol": 488.0, "RPBE": 449.0, "LAK": 474.0}, {"member": "RhSi (B20): N bound to a vacancy on the Si site", "note": "Defects add very much in this crystal, as they do in semimetals. The value is only the slope at vanishing concentration, with the pure, cold crystal's Fermi level. A whole at.% would shift and blur the bands, and may add far less, as it may at room temperature.", "r²SCAN": 323.0, "PBEsol": 323.0, "RPBE": 318.0, "LAK": 318.0}, {"member": "Ti3Al: N begun on the Ti site, with a host atom displaced"}, {"member": "Ti5Si3: N beside a vacancy on the Ti site 4d", "note": "Defects add very much in this crystal, as they do in semimetals. The value is only the slope at vanishing concentration, with the pure, cold crystal's Fermi level. A whole at.% would shift and blur the bands, and may add far less, as it may at room temperature. In r²SCAN it's only metastable, since the same atoms are 0.42 eV lower as a pair: N at a vacancy of Si, near Si on the Ti site 4d.", "r²SCAN": 111.0, "PBEsol": 107.0, "RPBE": 110.0, "LAK": 113.0}, {"member": "Ti5Si3: N in a hole 2.4 Å from a vacancy on the Ti site 6g", "note": "Defects add very much in this crystal, as they do in semimetals. The value is only the slope at vanishing concentration, with the pure, cold crystal's Fermi level. A whole at.% would shift and blur the bands, and may add far less, as it may at room temperature. In r²SCAN it lies 0.3 eV above two separate defects, N between the sites and a vacancy on the Ti site 6g, so it's probably only metastable against parting into those.", "r²SCAN": 87.2, "PBEsol": 84.5, "RPBE": 87.3, "LAK": 89.0}, {"member": "Ti5Si3: N on the Si site", "note": "Defects add very much in this crystal, as they do in semimetals. The value is only the slope at vanishing concentration, with the pure, cold crystal's Fermi level. A whole at.% would shift and blur the bands, and may add far less, as it may at room temperature. In r²SCAN it lies 1.0 eV above two separate defects, N between the sites and a vacancy on the Si site, so it's probably only metastable against parting into those.", "r²SCAN": 27.1, "PBEsol": 25.9, "RPBE": 27.7, "LAK": 29.0}]}]}